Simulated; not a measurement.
{"formula": "PtCu4Si", "space_group": "C2/m", "property": "Bader charges", "method": {"name": "r²SCAN, with Bader's analysis of the density", "program": "our DFT code", "known_error": "In our tests on over 100 crystals, our DFT code's and VASP's mean charges of an element differed by 0.01 e in the median, and by about 0.3 e at most, in perchlorates, where our DFT code's match a calculation with all the electrons."}, "notes": ["A Bader charge is not an oxidation state: in a salt it's usually smaller, and in an alloy it also counts how the atoms share the space.", "Our own script averages the atoms' charges, and gives any maximum of the density on a bond between two like atoms of a non-metal or metalloid to those atoms.", "Electrons between the atoms, as in an electride, count as an atom's unless the density has a maximum there.", "The values leave out spin–orbit coupling."], "structure": {"cell": {"a": 8.366, "b": 3.868, "c": 4.987, "beta": 113.91}, "sites": [["Pt", "2a", 0, 0, 0], ["Cu", "4i", 0.3138, 0, 0.6618], ["Cu", "4i", 0.3493, 0, 0.188], ["Si", "2c", 0, 0, 0.5]], "relaxed_in": "r²SCAN", "starting_structure": "a calculated one from the Alexandria database"}, "values": {"mean_charges_e": {"Pt": -0.92, "Cu": 0.12, "Si": 0.44}, "mean_basin_volumes_Å3": {"Pt": 18.2, "Cu": 10.9, "Si": 11.8}}, "ground_state": {"method": "r²SCAN", "program": "our DFT code", "energy_above_hull_meV_per_atom": 55, "magnetic_order": "none"}, "run_times": {"this_property": ["Our DFT code, r²SCAN single point with Bader charges (6 atoms, 1,350 k-points): 37 s on 4 vCPUs (AMD EPYC)."]}}